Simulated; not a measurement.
{"formula": "TlLuTe2", "space_group": "R-3m", "property": "Bader charges", "method": {"name": "r²SCAN+rVV10, with Bader's analysis of the density", "program": "our DFT code", "known_error": "In our tests on over 100 crystals, our DFT code's and VASP's mean charges of an element differed by 0.01 e in the median, and by about 0.3 e at most, in perchlorates, where our DFT code's match a calculation with all the electrons."}, "notes": ["A Bader charge is not an oxidation state: in a salt it's usually smaller, and in an alloy it also counts how the atoms share the space.", "Our own script averages the atoms' charges, and gives any maximum of the density on a bond between two like atoms of a non-metal or metalloid to those atoms.", "The values leave out spin–orbit coupling.", "The remaining notes are on the crystal's structure and ground state.", "Without spin–orbit coupling, a narrow gap in r²SCAN+rVV10 of a compound of Sb, Te, Hg or Tl can be too wide as well as too narrow.", "With spin–orbit coupling a gap in r²SCAN+rVV10 is usually too narrow, so it needn't be nearer the real one than the gap without."], "structure": {"cell": {"a": 4.336, "c": 24.289}, "sites": [["Tl", "3a", 0, 0, 0], ["Lu", "3b", 0, 0, 0.5], ["Te", "6c", 0, 0, 0.2369]], "relaxed_in": "r²SCAN+rVV10", "starting_structure": "a calculated one from the Materials Project"}, "values": {"mean_charges_e": {"Tl": 0.5, "Lu": 1.8, "Te": -1.15}, "mean_basin_volumes_Å3": {"Tl": 31.7, "Lu": 16.0, "Te": 42.1}}, "ground_state": {"method": "r²SCAN+rVV10", "program": "our DFT code", "energy_above_hull_meV_per_atom": 0, "magnetic_order": "none"}, "run_times": {"this_property": ["Our DFT code, r²SCAN+rVV10 single point with Bader charges (4 atoms, 338 k-points): 9 s on 4 vCPUs (AMD EPYC)."]}}